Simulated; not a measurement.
{"formula": "AgAu2Bi", "space_group": "P4/mmm", "property": "Bader charges", "method": {"name": "r²SCAN, with Bader's analysis of the density", "program": "our DFT code", "known_error": "In our tests on over 100 crystals, our DFT code's and VASP's mean charges of an element differed by 0.01 e in the median, and by about 0.3 e at most, in perchlorates, where our DFT code's match a calculation with all the electrons."}, "notes": ["A Bader charge is not an oxidation state: in a salt it's usually smaller, and in an alloy it also counts how the atoms share the space.", "Our own script averages the atoms' charges, and gives any maximum of the density on a bond between two like atoms of a non-metal or metalloid to those atoms.", "Electrons between the atoms, as in an electride, count as an atom's unless the density has a maximum there.", "The values leave out spin–orbit coupling."], "structure": {"cell": {"a": 4.375, "c": 4.269}, "sites": [["Ag", "1a", 0, 0, 0], ["Au", "2e", 0, 0.5, 0.5], ["Bi", "1c", 0.5, 0.5, 0]], "relaxed_in": "r²SCAN", "starting_structure": "a calculated one from the Alexandria database"}, "values": {"mean_charges_e": {"Ag": 0.15, "Au": -0.36, "Bi": 0.57}, "mean_basin_volumes_Å3": {"Ag": 17.5, "Au": 21.3, "Bi": 21.5}}, "ground_state": {"method": "r²SCAN", "program": "our DFT code", "energy_above_hull_meV_per_atom": 131, "magnetic_order": "none"}, "run_times": {"this_property": ["Our DFT code, r²SCAN single point with Bader charges (4 atoms, 2,592 k-points): 35 s on 4 vCPUs (Intel Xeon)."]}}